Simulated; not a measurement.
{"series": "Mo(CH2CHCH2)4* + H* → Mo(CH2CHCH2)3* + CH3CHCH2* on Mo(110)", "what_changes": "the layer that covers the face", "about": "These values are gathered from the members' own records, and the series may have further members that aren't given here. A pair of members is compared in the methods that have both. The methods disagree on it if two put it in opposite orders, each by more than any stated margin, and it's otherwise too close to tell if one is within that margin. Signs are counted likewise. A percentage is null where the mean size is within the margin. Agreement between methods doesn't show that they're right.", "quantities": [{"quantity": "the top above the reactants, in eV", "methods_and_checks": ["Plane-wave PAW DFT. rev-vdW-DF2 made the structures and vibrations, from starts that learned potentials proposed, and r²SCAN+rVV10, optB88-vdW and RPBE are single points on those structures. optB88-vdW is close kin to rev-vdW-DF2, so their agreement shows little. RPBE has no dispersion, so it binds large fragments too weakly, to the slab and to each other. A star marks what is adsorbed. Energies are electronic, with no zero-point energy unless they say so. PET-MAD ran with D3 dispersion. A covered cell keeps its whole layer, and no barrier to getting through that is counted. Against 15 barriers of small molecules on Ru, Rh, Ir and NiAl, derived from measurements (three are those of functionals that match molecular beams, one of them RPBE), the mean absolute error was 0.41 eV (46% of the mean size) in rev-vdW-DF2, 0.50 (55%) in r²SCAN+rVV10, 0.35 (39%) in optB88-vdW and 0.16 (18%) in RPBE. On average rev-vdW-DF2 put the 7 from the gas 0.56 eV (77%) too low, the 5 splittings on the surface 0.29 eV (31%) too low and the 3 recombinations 0.28 eV (22%) too high. In rev-vdW-DF2, 29 differences between them of over 0.2 eV (0.87 on average) were 58% off, and 86% had the right sign. So rev-vdW-DF2 missed our pass mark (0.2 eV and 25%, with differences under 50% off and 85% right in sign). RPBE met it. Trends between faces are barely tested. No measured case had a halogen, a precursor or a large ligand, or was on Mo or a silicide. That check is of clean faces. Among spectators only two values were checked, water's binding among O on Ru and CO's barrier to burning among O on Rh (with 0.44 of a layer, against the measured 0.5), and the mean absolute error was 0.18 eV (20% of the mean size) in rev-vdW-DF2, 0.33 (37%) in r²SCAN+rVV10, 0.18 (21%) in optB88-vdW and 0.27 (30%) in RPBE. These are too few for a pass."], "members": [{"member": "none", "note": "On the lowest proposed path DFT couldn't converge this step's saddle, so the barrier is only an estimate, which may be too high or too low.", "r²SCAN+rVV10": 1.67, "optB88-vdW": 1.55, "RPBE": 1.36}, {"member": "H*, 20 in the cell, or 11.4 a nm²", "note": "The Mo–C distance is already 2.79 Å in the minimum before this saddle, which is past what counts as a bond. Its own record lists doubts.", "rev-vdW-DF2": 2.23, "r²SCAN+rVV10": 2.54, "optB88-vdW": 2.13, "RPBE": 2.03}]}]}